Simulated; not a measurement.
{"formula": "Ni5Zn2Al", "space_group": "I4/mmm", "property": "surface energy and work function", "of": {"face": "(1 0 1)", "terminations": ["half a plane of Zn, with Ni at 0.45 Å and Ni at 0.89 Å beneath it as cut", "half a plane of Zn, with Ni at 0.46 Å and Al at 0.90 Å beneath it as cut"]}, "method": {"name": "r²SCAN on a slab", "program": "dft", "known_error": "In our r²SCAN tests, work functions were 0.2 eV too low on average and up to 0.7 (37 faces of 16 crystals), and five elements' mean surface energies within 21% of measurement; compounds' are untested."}, "notes": ["The slab has no spin, so any moment that Ni would take up at the face is left out.", "The surface stress is rough: in our test on one face of a metal, it went from 0.8 to 1.9 N/m with the mesh and the thickness.", "The cut leaves half of one plane on each side, and a face that ends in a whole plane can have very different values.", "The cut breaks 23.9 Ni–Ni (2.46 to 2.64 Å), 23.9 Ni–Zn (2.47 to 2.49 Å), 15.9 Ni–Al (2.46 to 2.64 Å) and 8.0 Zn–Zn (2.64 Å) bonds per nm², for the two new faces together.", "The slab's two sides differ, so its energy and stress are their means, and any pair of numbers is in the order of the terminations.", "The slab is bare and stoichiometric. A learned potential (PET-OMat) chose its cut and starting positions, from which r²SCAN relaxed it, with its middle held. A reconstruction may have been missed, and no other thickness was tried."], "structure": {"cell": {"a": 3.738, "c": 12.897}, "sites": [["Ni", "2a", 0, 0, 0], ["Ni", "8g", 0, 0.5, 0.1234], ["Zn", "4e", 0, 0, 0.2491], ["Al", "2b", 0, 0, 0.5]], "relaxed_in": "r²SCAN", "starting_structure": "a calculated one from the Alexandria database", "slab": {"atoms": 48, "thickness_A": 10.8, "surface_cell": {"a": 6.97, "b": 7.48, "gamma": 74.4}}}, "values": {"mean_surface_energy_J_per_m2": 2.27, "work_function_eV": [4.51, 4.39], "mean_tensile_surface_stress_averaged_over_directions_N_per_m": 1.4, "outer_atoms_move_out_from_slab_middle_A": [{"Zn": -0.03}, {"Zn": -0.06}]}, "ground_state": {"method": "r²SCAN", "program": "dft", "energy_above_hull_meV_per_atom": 30, "magnetic_order": "none"}, "notes_on_the_results": {"notes": ["Another cut of this face gives 2.28 J/m², as the mean of its two sides.", "Another cut of this face gives 2.31 J/m²."]}, "run_times": {"this_property": ["The learned potential PET-OMat, first guess at the structure, which DFT may not use (8 atoms): 11 s on 4 vCPUs (AMD EPYC).", "The learned potential PET-OMat, screening and relaxations of candidate slabs, 3 runs (at most 112 atoms): from 29 s (1 face) to 2.0 min (14 faces) on 16 vCPUs (Intel Xeon), summing to 3.1 min.", "r²SCAN relaxation in a fixed cell, 6 runs (cell with vacuum): from 12 s (16 atoms, 100 k-points, 4 steps) to 2.4 min (48 atoms, 30 k-points, 4 steps) on 16 vCPUs, summing to 7.0 min.", "r²SCAN single point, 8 runs: from 22 s (16 atoms, 11×11×11 k-mesh) to 2.9 min (24 atoms, 120 k-points, cell with vacuum) on 16 vCPUs, summing to 11 min.", "r²SCAN single point, 3 runs: from 51 s (16 atoms, 225 k-points, cell with vacuum) to 1.9 min (8 atoms, 2,280 k-points) on 4 vCPUs (Intel Xeon), summing to 3.8 min.", "Together these used 5.9 vCPU-hours.", "These runs were for 6 cuts of its faces together."]}}